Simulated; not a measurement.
{"material": "amorphous Si₆₅Ca₂₅B₁₀ oxide", "family": "silicate glasses and oxynitrides", "design": {"base": "Si", "second": "Ca", "second_percent": 25, "third": "B", "third_percent": 10, "fourth": null, "fourth_percent": 0, "nitrogen": 0}, "nominal_atomic_percent": {"B": 3.7, "Ca": 9.26, "O": 62.96, "Si": 24.07}, "method": "One cell of this glass, which learned potentials quenched from the melt and DFT then relaxed. One cell's values scatter about the glass's. Springs kept the hot anions from pairing. So fast a quench leaves more disorder than a real glass has, and the composition may really crystallise or unmix. VASP then calculated the cells in r²SCAN+rVV10 at one k-point, without spin. A cell counts as relaxed if no force is over 0.15 eV/Å. A learned potential proposes how the ions follow a strain or a field, and directions in which it slides are pinned. That can leave one cell's modulus a fifth too high. The moduli are Voigt's averages, an upper bound. Neighbours are counted within 1.32 times the cation's usual distance to its three nearest anions, and their means are over the cations. The mean bond length averages each kind of bond's median. The formation energy is from the elements' crystals and molecules, whose runs had their own cutoff and k-meshes, with no correction. The electrons' responses are plain r²SCAN's. The spectrum is of independent electrons on a finer mesh, with the empty bands raised by HSE06's shift. Tauc's line is fitted where α is 30,000 to 200,000 per cm, and no gap is given where it ends well below the cells' lowest transitions. The index is at 633 nm, from ε∞ in a finite field, with that spectrum's dispersion.", "check_against_measurements": {"summary": "Against measurements on dense films and bulk glasses of oxides and oxynitrides, this method's mean error, and its root-mean-square error in a change, were: density 1% low and 5% (45 cases); Young's modulus 18% low and 21% (29 cases); index 1% high and 3% (34 cases); dielectric constant κ 3% low and 37% (76 cases); Tauc gap 13% low and 23% (31 cases, and 1 with no value). Over amorphous materials of all sorts, they were 1% high and 2% for 50 bond lengths, and 1% high and 13% for 53 coordination numbers. No formation energy or thermal conductivity was compared.", "properties": {"density": {"bar": "met", "least_change_taken_as_resolved": "12%"}, "Young's modulus": {"bar": "missed, with an error in a change of 21% (23% among films), against a bar of 11% and 64% for predicting no change", "least_change_taken_as_resolved": "26%"}, "refractive index": {"bar": "missed, with an error in a change of 4.1% among films, against a bar of 3.5% and 19% for predicting no change", "least_change_taken_as_resolved": "7%"}, "dielectric constant κ": {"bar": "missed, with an error in a change of 37% (45% among films), against a bar of 15% and 90% for predicting no change", "least_change_taken_as_resolved": "57%"}, "Tauc gap": {"bar": "missed, with an error in a change of 23%, against a bar of 9% and 39% for predicting no change", "least_change_taken_as_resolved": "26%"}, "mean bond length": {"bar": "missed, with an error in a change of 2.7% among films, against a bar of 2% and 22% for predicting no change", "least_change_taken_as_resolved": "4%"}, "mean coordination number": {"bar": "missed, with an error in a change of 13% (15% among films), against a bar of 10% and 69% for predicting no change", "least_change_taken_as_resolved": "17%"}}}, "atoms_in_the_cell": {"B": 4, "Ca": 9, "O": 63, "Si": 24}, "density_g_per_cm3": 2.642, "youngs_modulus_gpa": 76.322, "mean_coordination": 4.514, "mean_bond_length_angstrom": 1.881, "formation_energy_ev_per_atom": -3.031, "static_dielectric_constant": 6.431, "refractive_index": 1.581, "tauc_gap_ev": 6.929, "bulk_modulus_gpa": 50.477, "shear_modulus_gpa": 30.578, "electronic_dielectric_constant": 2.465, "hse06_gap_between_levels_at_gamma_ev": 6.085, "failures": [], "structure_from_the_learned_potential": {"cubic_cell_side_angstrom": 10.972, "positions_angstrom": {"B": [[4.109, 8.866, 5.665], [3.972, 7.004, 7.341], [0.614, 6.792, 0.943], [10.43, 3.792, 9.31]], "Ca": [[4.609, 0.305, 1.374], [1.452, 8.789, 7.73], [2.365, 4.765, 8.474], [6.474, 1.044, 9.593], [0.938, 1.366, 7.316], [5.871, 6.737, 9.737], [2.165, 2.231, 10.482], [3.185, 5.014, 1.895], [6.582, 3.553, 7.402]], "O": [[2.627, 0.801, 3.43], [4.971, 9.655, 2.728], [9.582, 2.823, 2.148], [5.213, 8.345, 5.046], [0.652, 10.173, 6.194], [0.445, 4.412, 5.925], [0.349, 9.925, 0.281], [3.019, 1.38, 6.03], [8.611, 10.17, 9.818], [5.974, 5.401, 5.586], [10.129, 3.91, 10.679], [9.588, 9.197, 7.55], [0.107, 4.91, 3.379], [2.692, 0.172, 0.286], [6.775, 10.467, 4.539], [1.135, 6.464, 7.625], [9.333, 6.773, 9.378], [7.682, 7.467, 5.704], [2.387, 8.807, 9.988], [7.784, 2.99, 0.34], [4.48, 3.5, 6.257], [9.778, 6.341, 6.672], [0.723, 2.425, 4.222], [2.828, 2.592, 8.198], [9.583, 4.393, 8.409], [10.079, 1.328, 0.107], [0.275, 0.61, 2.355], [1.341, 10.893, 8.967], [0.552, 3.158, 8.93], [8.032, 8.139, 0.397], [5.565, 4.353, 9.27], [7.185, 1.718, 5.867], [5.399, 7.078, 7.454], [3.469, 6.846, 8.821], [5.247, 1.568, 7.758], [3.546, 5.831, 6.602], [7.514, 5.716, 7.631], [3.248, 4.256, 10.62], [6.536, 10.488, 0.349], [1.888, 2.778, 1.799], [10.235, 6.699, 0.81], [7.59, 4.395, 2.591], [8.077, 2.063, 8.256], [9.01, 10.329, 1.455], [4.119, 7.027, 0.361], [7.242, 8.214, 8.694], [3.594, 10.046, 5.235], [5.543, 4.386, 0.912], [1.048, 6.964, 2.259], [9.536, 7.064, 3.617], [7.292, 8.321, 3.356], [9.364, 9.312, 4.911], [7.763, 5.661, 0.227], [7.375, 1.902, 3.359], [3.773, 4.927, 4.021], [9.246, 3.48, 4.59], [1.515, 6.598, 10.897], [3.479, 8.251, 6.732], [4.806, 2.12, 10.756], [0.773, 6.871, 4.973], [4.979, 1.299, 4.288], [9.53, 0.628, 6.421], [7.39, 10.603, 7.574]], "Si": [[7.958, 9.78, 0.312], [8.413, 3.141, 3.235], [0.368, 6.028, 6.325], [0.088, 6.528, 3.539], [9.086, 5.875, 8.051], [2.943, 7.319, 10.336], [6.571, 1.074, 4.511], [3.945, 2.206, 7.139], [8.19, 9.418, 8.412], [10.872, 3.773, 4.52], [5.983, 9.195, 3.812], [8.073, 1.024, 7.065], [8.49, 8.041, 4.406], [10.43, 0.036, 1.092], [9.416, 2.733, 0.539], [10.054, 10.03, 6.194], [8.877, 6.842, 10.933], [3.56, 0.587, 4.717], [6.618, 6.586, 6.513], [4.364, 4.948, 5.47], [7.152, 4.372, 1.026], [1.377, 1.712, 2.864], [1.717, 10.251, 10.39], [4.774, 3.712, 10.513]]}}, "structure_relaxed_by_dft": {"cubic_cell_side_angstrom": 10.945, "positions_angstrom": {"B": [[4.085, 8.828, 5.648], [3.949, 6.971, 7.327], [0.611, 6.773, 0.936], [10.385, 3.77, 9.276]], "Ca": [[4.584, 0.318, 1.387], [1.438, 8.797, 7.714], [2.337, 4.756, 8.456], [6.446, 1.041, 9.575], [0.942, 1.388, 7.293], [5.856, 6.724, 9.706], [2.152, 2.226, 10.459], [3.192, 5.043, 1.882], [6.58, 3.564, 7.393]], "O": [[2.615, 0.786, 3.417], [4.943, 9.638, 2.731], [9.573, 2.821, 2.147], [5.191, 8.302, 5.03], [0.672, 10.179, 6.162], [0.466, 4.41, 5.926], [0.339, 9.879, 0.278], [3.014, 1.371, 6.02], [8.593, 10.137, 9.798], [5.958, 5.398, 5.565], [10.096, 3.897, 10.648], [9.592, 9.19, 7.522], [0.119, 4.901, 3.375], [2.667, 0.177, 0.315], [6.749, 10.43, 4.549], [1.12, 6.476, 7.627], [9.331, 6.753, 9.355], [7.669, 7.472, 5.691], [2.397, 8.791, 9.962], [7.755, 2.97, 0.354], [4.504, 3.472, 6.227], [9.753, 6.33, 6.64], [0.725, 2.412, 4.221], [2.833, 2.605, 8.178], [9.538, 4.378, 8.378], [10.05, 1.313, 0.106], [0.268, 0.595, 2.358], [1.345, 10.882, 8.953], [0.534, 3.132, 8.892], [8.002, 8.11, 0.393], [5.564, 4.34, 9.257], [7.161, 1.723, 5.855], [5.376, 7.067, 7.436], [3.461, 6.817, 8.8], [5.241, 1.541, 7.742], [3.533, 5.788, 6.593], [7.491, 5.713, 7.606], [3.23, 4.252, 10.587], [6.505, 10.462, 0.353], [1.874, 2.771, 1.788], [10.205, 6.67, 0.821], [7.575, 4.387, 2.599], [8.059, 2.063, 8.253], [8.975, 10.297, 1.465], [4.112, 6.997, 0.365], [7.248, 8.177, 8.65], [3.59, 10.018, 5.227], [5.517, 4.371, 0.925], [1.063, 6.953, 2.248], [9.526, 7.052, 3.607], [7.273, 8.299, 3.333], [9.348, 9.31, 4.881], [7.739, 5.635, 0.218], [7.375, 1.882, 3.348], [3.755, 4.901, 4.003], [9.233, 3.479, 4.598], [1.503, 6.58, 10.853], [3.445, 8.213, 6.709], [4.784, 2.11, 10.735], [0.794, 6.867, 4.964], [4.966, 1.296, 4.265], [9.51, 0.646, 6.396], [7.385, 10.575, 7.548]], "Si": [[7.928, 9.748, 0.317], [8.405, 3.133, 3.238], [0.376, 6.03, 6.315], [0.107, 6.521, 3.529], [9.061, 5.867, 8.023], [2.934, 7.294, 10.309], [6.558, 1.068, 4.498], [3.947, 2.198, 7.121], [8.188, 9.392, 8.383], [10.86, 3.768, 4.521], [5.964, 9.163, 3.803], [8.055, 1.032, 7.05], [8.476, 8.03, 4.385], [10.398, 0.022, 1.094], [9.391, 2.721, 0.54], [10.043, 10.026, 6.158], [8.856, 6.816, 10.907], [3.549, 0.579, 4.702], [6.598, 6.591, 6.491], [4.357, 4.921, 5.45], [7.126, 4.358, 1.035], [1.37, 1.704, 2.856], [1.711, 10.224, 10.374], [4.755, 3.704, 10.494]]}}, "run_times": ["melt and quench on the learned potential PET-MAD-S 1.6 (with VASP's single points, to correct its pressure), 6 runs (100 to 102 atoms): 5,929 to 8,418 s each on 4 vCPUs (AMD EPYC).", "r²SCAN+rVV10 relaxation in VASP, 6 runs (100 to 102 atoms): 307 to 2,254 s each on 16 vCPUs (AMD EPYC, Intel Xeon).", "r²SCAN response to a field in VASP, 4 runs (100 to 102 atoms): 1,125 to 2,593 s each on 16 vCPUs (AMD EPYC, Intel Xeon).", "r²SCAN response to a field in VASP (again, by damped steps, as the Born charges had missed their sum rule), 2 runs (100 atoms): 2,444 to 2,653 s each on 16 vCPUs (AMD EPYC).", "r²SCAN+rVV10 force constants in VASP, 4 runs (100 to 102 atoms): 588 to 1,382 s each on 16 vCPUs (AMD EPYC).", "r²SCAN+rVV10 elastic constants in VASP, 5 runs (100 to 102 atoms): 742 to 1,072 s each on 16 vCPUs (AMD EPYC, Intel Xeon).", "HSE06 levels in VASP, 4 runs (100 to 102 atoms): 146 to 298 s each on 16 vCPUs (AMD EPYC, Intel Xeon).", "r²SCAN optical spectrum in VASP, 4 runs (100 to 102 atoms): 557 to 752 s each on 16 vCPUs (AMD EPYC, Intel Xeon).", "r²SCAN+rVV10 elastic constants in VASP, with no result: 736 s on 16 vCPUs (Intel Xeon)."]}